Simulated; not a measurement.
{"formula": "MnFeCl4", "space_group": "C2/m", "property": "magnetic ordering temperature, exchange couplings and magnons", "method": {"name": "r²SCAN+U+rVV10 (U = 1.7 eV on Mn and 2.5 eV on Fe) fit to collinear orders' energies, with a classical Monte Carlo", "program": "The DFT code and UppASD 6.0.2", "known_error": "On oxides and fluorides with a U it was mostly too low, and came within a quarter of the measured ordering temperature for 7 of 9 in our first test but only 1 of 11 in a second, where it gave 0.1 to 2 times the measured one, and it was far too high for a ferromagnetic iodide."}, "notes": ["These values belong to the calculated collinear order, which may well not be the real one, and another order would have others.", "The couplings are from the energies of collinear orders, with the relaxed crystal held. 17 runs were made, in cells of up to 24 atoms. The k-meshes have 20 to 80 points.", "The model leaves out anisotropy, which can hold a collinear order against a small gain.", "The Curie–Weiss temperature is much rougher than an ordering temperature, and can have the wrong sign where couplings compete.", "A coupling's neighbours are the number of such pairs that an atom of its first site has, on average.", "With a U the couplings and magnons may still be too strong. Classical spins order too low, which can hide that in the temperature.", "The remaining notes are on the crystal's structure and ground state.", "In our tests on five chlorides and bromides, the gap in r²SCAN with a U was up to 1.5 eV too narrow.", "r²SCAN+U+rVV10 can choose the wrong magnetic order, or give one to a crystal that really has none.", "With a U, an order of the d orbitals can distort a crystal far more than it really does."], "caution": "Some of these results are doubtful; see the notes after them.", "structure": {"cell": {"a": 6.341, "b": 3.613, "c": 11.812, "beta": 100.31}, "sites": [["Mn", "2a", 0, 0, 0], ["Fe", "2d", 0, 0.5, 0.5], ["Cl", "4i", 0.1265, 0, 0.3831], ["Cl", "4i", 0.2921, 0, 0.8782]], "relaxed_in": "r²SCAN+U+rVV10 (U = 1.7 eV on Mn and 2.5 eV on Fe)", "starting_structure": "a calculated one, made by putting other elements into a structure from the Materials Project or the Crystallography Open Database and relaxing it with the learned potential PET-OMat"}, "values": {"curie_temperature_K": null, "mean_field_temperature_K": null, "curie_weiss_temperature_K": 8.3, "model_keeps_the_order": false, "magnon_bandwidth_meV": null, "mean_spins_with_what_they_induce_μB": {"Mn": 5.0, "Fe": 4.0}, "chief_couplings": [{"pair": "Mn–Mn", "distance_Å": 3.61, "neighbours": 2, "spins": "parallel", "J_meV": 0.01}, {"pair": "Mn–Mn", "distance_Å": 3.65, "neighbours": 4, "spins": "parallel", "J_meV": -0.58}, {"pair": "Mn–Mn", "distance_Å": 6.28, "neighbours": 4, "spins": "parallel", "J_meV": 0.84}, {"pair": "Fe–Fe", "distance_Å": 3.61, "neighbours": 2, "spins": "parallel", "J_meV": 0.08}, {"pair": "Fe–Fe", "distance_Å": 3.65, "neighbours": 4, "spins": "parallel", "J_meV": 1.3}, {"pair": "Mn–Fe", "distance_Å": 6.18, "neighbours": 4, "spins": "opposed", "J_meV": -0.11}, {"pair": "Mn–Fe", "distance_Å": 6.18, "neighbours": 2, "spins": "opposed", "J_meV": -0.09}]}, "ground_state": {"method": "r²SCAN+U+rVV10", "program": "dft", "energy_above_hull_meV_per_atom": 3, "magnetic_order": "ferrimagnetic", "kind_of_order_is_decided_in_this_method": false}, "notes_on_the_results": {"notes": ["They are fitted to E = −Σ J e·e over pairs of unit vectors, so a positive J favours parallel spins. There are 7 couplings, out to 6.3 Å, which take in those of longer bonds. The fit has no separate term for one bond within that reach, at 6.28 Å, so its coupling is either missing or taken in by others. The model lacks a coupling between spins two steps apart along a row of neighbours, at 7.2 Å. The fit misses the energies by 0.00 meV per spin, where those energies span 3.6 meV per spin.", "All of one atom's couplings add up to: Mn +1.69, Fe +6.00 meV. In such a sum each counts as positive where it favours this order. In the model, parallel spins lie 0.62 meV per spin above this order, with the structure held.", "Cooled in UppASD, the model ends in a spiral or canted state, 0.59 meV per spin below this order. That gain is 23.5% of the cooled state's energy. In that state the Mn–Mn pairs at 3.65 Å that are parallel in this order have a mean cosine of −0.50, and the Mn–Fe pairs at 6.18 Å that are opposed in this order have a mean cosine of −0.18.", "In a classical Monte Carlo (UppASD) the cooled state orders at 11 K, against 21 K in mean field. Since that state isn't the collinear order that was calculated, neither of its temperatures is given as a value. In one direction its order has next to no stiffness, since its layers or chains are hardly coupled or since couplings cancel, and a lone layer or chain of such spins never quite orders. So the Monte Carlo's figure is only an estimate: the temperature at which the order spreads across the finite sample that was simulated, or across one of its layers. Whether and where the real crystal orders would depend on its anisotropy and on quantum fluctuations, which are left out. In a ferrimagnet the Curie–Weiss temperature describes only the susceptibility far above the transition, and says little about the transition itself.", "With the same couplings, quantum spins that all had one S would have mean-field and Curie–Weiss temperatures (S + 1)/S times as large as these classical ones. But the model's moments differ in size, and if the real spins do too, no such factor holds.", "The remaining notes are on the crystal's structure and ground state.", "The crystal's structure is within 0.1 Å of space group R-3m.", "The crystal's relaxation began in space group R-3m with 6 atoms in the primitive cell, and didn't keep that symmetry.", "The magnetic order is undecided, since the lowest states are too close to rank with confidence."]}, "run_times": {"this_property": ["r²SCAN+U+rVV10 single point, 5 runs (spin-polarised): from 17 s (6 atoms, 80 k-points) to 30 s (12 atoms, 40 k-points) on 4 vCPUs (Intel Xeon), summing to 1.9 min.", "r²SCAN+U+rVV10 single point, 12 runs (spin-polarised): from 13 s to 60 s (both of those: 24 atoms, 20 k-points) on 16 vCPUs (Intel Xeon), summing to 6.3 min.", "UppASD, classical Heisenberg Monte Carlo temperature scan with the model's ground state (2 spins and 14 couplings per cell, supercells of some thousands of spins): 40 s on 16 vCPUs (AMD EPYC).", "Together these used 2.0 vCPU-hours."]}}